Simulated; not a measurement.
{"formula": "BaSnS2", "space_group": "Pnma", "property": "Mössbauer parameters", "of": {"nucleus": "119Sn"}, "method": {"name": "r²SCAN+rVV10", "program": "dft", "known_error": "In our tests its isomer shifts missed 27 measured ones by 0.12 mm/s on average, and its splittings were typically a quarter off, and too large for tin(II)."}, "notes": ["The parameters are for atoms at rest. Velocities are for the γ ray of 23.87 keV. The splitting has the sign of eQVzz, for the excited level's tabulated quadrupole moment Q of −132 mb (Stone, IAEA, INDC(NDS)-0833, 2021).", "The isomer shift is against CaSnO₃ or SnO₂, from the density at the nucleus by a straight line that is fitted to the measured shifts of 27 sites. How well it ranks similar crystals hasn't been tested.", "Spin–orbit coupling is left out, which can move the gradients at and beside Sn. In our tests it moved some heavy elements' by next to nothing, and Bi's in Bi₂Se₃ by over half.", "The remaining notes are on the crystal's structure and ground state.", "The gap in r²SCAN+rVV10 is typically 20 to 30% too narrow, by our tests."], "structure": {"cell": {"a": 8.199, "b": 4.01, "c": 14.513}, "sites": [["Ba", "4c", 0.0901, 0.25, 0.1574], ["Sn", "4c", 0.3515, 0.25, 0.9146], ["S", "4c", 0.1782, 0.25, 0.7694], ["S", "4c", 0.3087, 0.25, 0.4929]], "relaxed_in": "r²SCAN+rVV10", "starting_structure": "a calculated one from the Open Quantum Materials Database"}, "values": {"sites": {"Sn": {"isomer_shift_mm_per_s": 3.09, "quadrupole_splitting_mm_per_s": 1.37, "Vzz_1e21_V_per_m2": -16.4, "asymmetry": 0.24, "Vzz_axis": "at 34° to its shortest bond (to S)"}}}, "ground_state": {"method": "r²SCAN+rVV10", "program": "dft", "energy_above_hull_meV_per_atom": 59, "magnetic_order": "none"}, "notes_on_the_results": {"notes": ["By Löwdin's projections, Sn's valence shell holds 1.73 s and 1.83 p electrons, of which the p orbital along the axis of Vzz holds 0.74 electrons, and the two across it 0.54 each on average. These counts move charge from anions to cations, so they compare only between sites with like neighbours, and to about 0.03 electron. In our tests such counts followed large changes of a gradient, but not always those of about 10%. In a few test crystals an s electron was worth about +3.6 mm/s of shift, and a p electron −0.4.", "The remaining notes are on the crystal's structure and ground state.", "The crystal lies 59 meV per atom above another structure of this formula, a measured one (COD 2106986) in space group P2_1/c."]}, "run_times": {"this_property": ["r²SCAN+rVV10 single point with electric field gradients (16 atoms, 84 k-points): 12 s on 16 vCPUs (AMD EPYC).", "r²SCAN+rVV10 single point (16 atoms, 84 k-points): 14 s on 16 vCPUs (AMD EPYC).", "Together these used 6.9 vCPU-minutes."]}}